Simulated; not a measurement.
{"formula": "Ca2MnPd4As3", "space_group": "P-4m2", "property": "Bader charges", "method": {"name": "r²SCAN, with Bader's analysis of the density", "program": "our DFT code", "known_error": "In our tests on over 100 crystals, our DFT code's and VASP's mean charges of an element differed by 0.01 e in the median, and by about 0.3 e at most, in perchlorates, where our DFT code's match a calculation with all the electrons."}, "notes": ["Sites are numbered by element in the order of the structure's list, and are given only where an element's atoms differ by 0.05 e or more.", "A Bader charge is not an oxidation state: in a salt it's usually smaller, and in an alloy it also counts how the atoms share the space.", "Our own script averages the atoms' charges, and gives any maximum of the density on a bond between two like atoms of a non-metal or metalloid to those atoms.", "Electrons between the atoms, as in an electride, count as an atom's unless the density has a maximum there.", "The remaining notes are on the crystal's structure and ground state.", "r²SCAN can give a metal moments that are too large, or that the real one lacks, and can choose the wrong order."], "structure": {"cell": {"a": 4.16, "c": 10.873}, "sites": [["Ca", "2g", 0, 0.5, 0.2627], ["Mn", "1a", 0, 0, 0], ["Pd", "1c", 0.5, 0.5, 0.5], ["Pd", "1d", 0, 0, 0.5], ["Pd", "2g", 0, 0.5, 0.8581], ["As", "1b", 0.5, 0.5, 0], ["As", "2g", 0, 0.5, 0.6354]], "relaxed_in": "r²SCAN", "starting_structure": "a calculated one from the Alexandria database"}, "values": {"mean_charges_e": {"Ca": 1.44, "Mn": 0.82, "Pd": -0.56, "As": -0.49}, "charges_of_unlike_sites_e": {"Pd1": -0.3, "Pd2": -0.29, "Pd3": -0.82, "As1": -0.56, "As2": -0.46}, "mean_basin_volumes_Å3": {"Ca": 13.8, "Mn": 13.9, "Pd": 20.8, "As": 21.2}}, "ground_state": {"method": "r²SCAN", "program": "our DFT code", "energy_above_hull_meV_per_atom": 79, "magnetic_order": "antiferromagnetic"}, "run_times": {"this_property": ["Our DFT code, r²SCAN single point with Bader charges (20 atoms, 288 k-points, spin-polarised): 2.0 min on 16 vCPUs (Intel Xeon)."]}}